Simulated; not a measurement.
{"formula": "CaSc3", "space_group": "P-6m2", "property": "plasma frequency and Fermi velocity", "method": {"name": "r²SCAN", "program": "The DFT code and BoltzTraP2 26.3.1", "known_error": "In our tests on 28 metals, its plasma frequencies missed the measured ones by 13% in the median and were mostly too high, most of all in the magnets Fe and FeSn, at 1.7 and 2.6 times the measured."}, "notes": ["BoltzTraP2 interpolated the bands from 619 irreducible k-points. The sums over the Fermi surface are at 300 K, without spin–orbit coupling. The plasma frequency is Drude's, unscreened. All electrons are taken to have one mean free path λ, which isn't calculated. Correlations that make electrons heavier are left out.", "These are the figures of the magnetic order that is given, and can change much with that order.", "The remaining notes are on the crystal's structure and ground state.", "r²SCAN can give a metal moments that are too large, or that the real one lacks, and can choose the wrong order."], "structure": {"cell": {"a": 3.396, "c": 11.216}, "sites": [["Ca", "1a", 0, 0, 0], ["Sc", "1b", 0, 0, 0.5], ["Sc", "2h", "1/3", "2/3", 0.272]], "relaxed_in": "r²SCAN", "starting_structure": "a calculated one from the Alexandria database"}, "values": {"plasma_frequency_eV": 1.7, "rms_fermi_velocity_1e5_m_per_s": 2.06, "resistivity_times_mean_free_path_1e-16_ohm_m2": 37.7, "lowest_plasma_frequency_eV": 0.78, "highest_plasma_frequency_eV": 2.01, "resistivity_times_mean_free_path_along_best_axis_1e-16_ohm_m2": 27.8, "resistivity_times_mean_free_path_along_worst_axis_1e-16_ohm_m2": 133}, "ground_state": {"method": "r²SCAN", "program": "dft", "energy_above_hull_meV_per_atom": 121, "magnetic_order": "antiferromagnetic"}, "notes_on_the_results": {"notes": ["The plasma frequency is 2.01 eV in the ab plane and 0.78 along c, with a root mean square of 1.70. On their own k-mesh, these sums have 0.73 states per eV and atom at the Fermi level.", "The resistivity times λ is 27.8 × 10⁻¹⁶ Ω m² in the ab plane and 133 along c, with a harmonic mean of 37.7."]}, "run_times": {"this_property": ["r²SCAN single point with band energies, 5 runs (4 atoms, 2,400 k-points, spin-polarised): from 22 s (bands at 220 k-points) to 36 s (bands at 104 k-points) on 16 vCPUs, summing to 2.6 min.", "BoltzTraP2, band interpolation and Boltzmann transport, 3 runs (4 atoms, 10 bands): from 5 s (104 irreducible k-points) to 8 s (619 irreducible k-points) on 4 vCPUs (AMD EPYC), summing to 19 s.", "Together these used 43 vCPU-minutes."]}}